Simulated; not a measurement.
{"formula": "Ce4PaO10", "space_group": "I4/mmm", "property": "optical response and colour of a metal", "method": {"name": "r²SCAN", "program": "dft", "known_error": "In our tests on 21 metals, its reflectance near 633 nm missed the measured one by 4 percentage points in the median, but by 19 to 28 in copper, TiN and AuAl₂, and in an earlier test by 38 in VN."}, "notes": ["The spectrum is that of independent particles, without local fields or spin–orbit coupling. The free electrons' damping isn't calculated, but taken as 0.1 eV. The transitions between bands are smeared by 0.1 eV, and their lifetimes, which would smooth peaks and dips, are left out.", "A reflectance is a flat surface's at normal incidence, and the colour is that of its mirror reflection in daylight. They and ε are means over polarisations. The film is free-standing and has that mean ε, and the sunlight is AM1.5G. The sphere is far smaller than the wavelength, and a value for a range is a mean over photon energy.", "The lowest plasmon is taken as the first energy at which ε₁ rises through zero with an ε₂ under 2, or under 5 if that zero is sharp. The strongest peak of energy loss can lie far higher. Over 8 eV ε₁ often grazes zero, so the plasmon can be many eV wide, and another zero could have counted. Its energy hasn't been tested against measurement.", "The remaining notes are on the crystal's structure and ground state.", "Few compounds of Pa have been made, so a missing competing phase is likelier than usual.", "r²SCAN leaves the 4f electron of trivalent Ce at the Fermi level, which can make an insulator a metal. A partly filled 4f shell has several states in r²SCAN, and a calculation can end in one that is up to 0.1 eV per atom above the lowest.", "Without a U, r²SCAN can turn an insulating oxide or halide with moments into a metal.", "r²SCAN can give a metal moments that are too large, or that the real one lacks, and can choose the wrong order."], "caution": "The crystal's structure or ground state is in some doubt; see the notes after the results.", "values": {"unscreened_plasma_energy_of_free_electrons_eV": 0.67, "polarisation_of_plasmon_and_onset": "across c", "lowest_plasmon_eV": 14.84, "interband_onset_eV": null, "reflectance_percent": {"450 nm": 27, "550 nm": 21, "633 nm": 19, "650 nm": 19}, "permittivity_at_633_nm": {"ε1": 6.6, "ε2": 0.02}, "interband_ε2": {"0.5 eV": 1.8, "0.75 eV": 1.0, "1 eV": 0.56, "1.25 eV": 0.21, "1.5 eV": 0.14, "2 eV": 0.01, "3 eV": 4.3, "5 eV": 3.7}, "colour_CIELAB": {"L*": 53, "a*": 1, "b*": -9, "C*": 9}, "sunlight_absorbed_by_an_opaque_piece_percent": 81, "daylight_through_a_10_nm_film_percent": 88, "width_of_hyperbolic_range_eV": null, "absorption_of_a_small_sphere_in_water_um2_per_um3": {"400 to 700 nm": 1.8, "700 to 1350 nm": 0.46}, "mean_interband_ε2_from_800_to_2500_nm": 0.65}, "structure": {"cell": {"a": 3.848, "c": 27.384}, "sites": [["Ce", "4e", 0, 0, 0.2007], ["Ce", "4e", 0, 0, 0.3972], ["Pa", "2a", 0, 0, 0], ["O", "4d", 0, 0.5, 0.25], ["O", "8g", 0, 0.5, 0.0467], ["O", "8g", 0, 0.5, 0.1497]], "relaxed_in": "r²SCAN", "starting_structure": "a guess, made by putting other elements into another crystal's structure, and relaxing or resizing it with learned potentials"}, "ground_state": {"method": "r²SCAN", "program": "dft", "energy_above_hull_meV_per_atom": 15, "magnetic_order": "ferromagnetic", "kind_of_order_is_decided_in_this_method": false}, "notes_on_the_results": {"notes": ["The free electrons' plasma energy is 0.67 eV (0.8 across c and 0.3 along c). The plasmon is given for light polarised across c, where the crystal conducts best. That polarisation's ε₁ first rises through zero at 0.35 eV, but with an ε₂ of 3.3 that is too damped to count as a plasmon. With such a loss a zero counts only if its width is under a fifth of its energy, and this one's width is 0.16 eV, which depends on the assumed damping. The lowest zero that is sharp, or has little loss, is the plasmon at 14.84 eV.", "Up to 8 eV, the mean ε₂ of the transitions between bands has a local peak of 5.3 at 4.3 eV. For light polarised across c, the ε₂ of the transitions between bands is already over 1 at 0.3 eV, the lowest energy that is looked at, so no onset is given. But it falls under 1 higher up. Counting only energies below 5 eV, it stays there longest from 0.75 eV, and that stretch ends at 2.66 eV. A clear window, in which it stays under 1 just above the plasmon, is looked for only where the plasmon lies under 5 eV.", "The absorption of a small sphere of it in water has no strong, clear peak between 0.5 and 5 eV, but rises to 33 μm² per μm³ by 5 eV. The sphere's plasmon needs ε₁ near −3.5 and a small ε₂.", "From 0.3 eV, the lowest energy that is looked at, to 0.35 eV the crystal is hyperbolic: ε₁ is negative for one polarisation and positive for another, and in both larger in size than ε₂. The loss matters least at 0.30 eV, where ε is −2.9 + 4.9i across c and 1.7 + 4.4i along c. Its upper end is set by the negative ε₁, and just beyond it ε is −4.0 + 4.0i across c.", "These are the figures of the magnetic order that is given, and can change much with that order. The plasma energy and colour can be far off if the moments are false. Correlation, which makes the electrons of a narrow f band heavier, is left out, so the real plasma energies are probably lower. Its magnetic order, with its orbitals, has less symmetry than the structure, and so adds to any difference between polarisations. Domains, or warmth, would average that part out. r²SCAN misplaces the f levels of Ce and Pa, so the transitions from or to them are unreliable.", "The order of its spins splits polarisations that the structure makes alike, so its contrast between polarisations and any hyperbolic range may owe something to that order, and aren't given as values.", "The remaining notes are on the crystal's structure and ground state.", "The crystal lies 15 meV per atom above another structure of this formula, one built by analogy in space group C2/m.", "The magnetic order is undecided, since the lowest states are too close to rank with confidence.", "The ground state's Fermi level lies about 0.2 eV above a gap of about 2.3 eV, with 1 electron between them for every 15 atoms.", "Spin–orbit coupling takes the ground state's density of states at the Fermi level from 0.60 to 0.80 per eV per atom. So large a change may come from a sharp peak, and is then unreliable."]}, "run_times": {"this_property": ["r²SCAN single point with independent-particle optics (15 atoms, 484 k-points, 124 empty bands, k·p interpolation between the k-points, spin-polarised): 1.7 h on 16 vCPUs (Intel Xeon)."]}}